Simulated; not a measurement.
{"material": "amorphous Zr₀.₇Ti₀.₃O₂ on GaP", "family": "amorphous insulators on silicon, germanium and other cubic channels", "design": {"channel": "GaP", "host": "Zr", "guest": "Ti", "share": 0.3, "nitrogen": 0}, "what": "one periodic stack of amorphous Zr₀.₇Ti₀.₃O₂ and GaP(001), with two interfaces", "formula": "Ga48Ti12Zr28O92P40", "method": "A stack is periodic, with two abrupt interfaces on GaP(001), and has no native oxide, interlayer, hydrogen or fixed charge. Both of the channel's faces end in Ga. The insulator has just enough extra anions to take the electrons of the faces' cut bonds. The insulator was melted and quenched between the faces by the learned potential PET-MAD, with every mass set to 25 u, under restraints that keep the channel whole, its back bonds free of anions, the anions apart and the film unpolarised. Then r²SCAN relaxed it for up to about eight steps at one k-point, with the channel's inner planes held, and lined up the two sides by the potentials at their atoms. The insulator's edges are medians over 6 cells of the glass alone, which PET-MAD quenched and r²SCAN relaxed. They are from PBE0 with 1/ε∞ of exact exchange, in one snapshot of PET-MAD's zero-point and 300 K vibrations. The channel's edges are HSE06's at r²SCAN's lattice, with the valence edge raised as spin–orbit coupling raises r²SCAN's. The code is our DFT code, but for the channel's lattice and spin–orbit shift and the glass's ε∞, which are VASP's.", "check_against_measurements": {"summary": "This method failed its check, against internal photoemission from one group on 12 channels and photoemission from seven groups on silicon. Between channels, a change in the insulator's conduction edge over the channel's valence edge was 0.68 eV off (root mean square), where 0.5 was allowed and predicting no change gives 0.70. A change of insulator was 0.69 eV off for electrons, against 0.64, and 0.87 for holes, against 0.92. Without silica, both were about twice as far off as predicting no change. Against internal photoemission, the conduction edges of insulators other than silica lay 0.5 eV too low on silicon, on average, and 0.5 eV too high on germanium. Barriers for holes were 0.7 eV too high on average, and Al₂O₃'s and HfO₂'s on silicon 0.9 to 2.3 eV too high. Nine of the alloy channels weren't compared, SiGe among them. The channel's gap, which the barrier for electrons subtracts, is unchecked, as are the density, the permittivity and the bonds.", "properties": {}}, "caveats": ["The potential feels no long-range field, and it sets where the ions near the interface end up, and so the interface's dipole. Melting eight pairs again in r²SCAN moved their mean barriers by up to 0.7 eV, and the standard errors leave that out.", "A stack has a gap if r²SCAN gives it over 0.3 eV at its one k-point. The others are averaged in, and the mean is unsound if they are the majority.", "By our own rule, a cell is partly crystallised if its cations' strongest Bragg peak is over half a perfect crystal's. Glassy ones have 0.15 to 0.4 of it, and some lie between.", "The hybrid's gaps of these glasses can miss those of real films by about 2 eV either way. Silica's is 9.9 eV against a measured 8.9 (Afanas'ev and Stesmans, 2000)."], "this_stack": {"electron_barrier_ev": 0.455, "hole_barrier_ev": 2.283, "r2scan_gap_at_one_k_point_ev": 1.495}, "mean_of_all_stacks": {"electron_barrier_ev": 0.54, "hole_barrier_ev": 2.2, "percent_with_a_gap": 100.0}, "partly_crystallised": false, "strongest_bragg_peak_of_the_cations": 0.308, "mean_atom_of_the_channel_faces": {"bonds_to_insulator_anions": 2.0, "bonds_to_insulator_cations": 0.0, "bonds_along_the_face": 0.0, "share_with_under_four_bonds": 0.0}, "largest_force_left_ev_angstrom": 0.226, "quench_ps": 13.8, "structure_from_learned_potential": {"lattice_angstrom": [[10.9, 0.0, 0.0], [0.0, 10.9, 0.0], [0.0, 0.0, 31.571]], "sites_fractional": [["Ga", 0.9597, 0.9609, 0.4316], ["Ga", 0.2847, 0.2747, 0.4328], ["Ga", 0.0393, 0.5063, 0.4472], ["Ga", 0.2103, 0.7593, 0.4408], ["Ga", 0.5286, 0.0153, 0.4225], ["Ga", 0.723, 0.2575, 0.4326], ["Ga", 0.504, 0.5097, 0.4299], ["Ga", 0.7412, 0.7234, 0.426], ["P", 0.1369, 0.3831, 0.3934], ["P", 0.3781, 0.1262, 0.388], ["P", 0.1122, 0.8742, 0.3883], ["P", 0.3669, 0.642, 0.3951], ["P", 0.6153, 0.3782, 0.3852], ["P", 0.8714, 0.1314, 0.3945], ["P", 0.6315, 0.867, 0.3842], ["P", 0.8852, 0.6025, 0.3919], ["Ga", 0.0046, 0.2526, 0.3494], ["Ga", 0.2458, 0.9988, 0.3464], ["Ga", 0.9935, 0.7407, 0.3465], ["Ga", 0.254, 0.5079, 0.3479], ["Ga", 0.4976, 0.2484, 0.3432], ["Ga", 0.7556, 0.0041, 0.3454], ["Ga", 0.4946, 0.7483, 0.3455], ["Ga", 0.7528, 0.4988, 0.3456], ["P", 0.125, 0.125, 0.3021], ["P", 0.375, 0.375, 0.3021], ["P", 0.125, 0.625, 0.3021], ["P", 0.375, 0.875, 0.3021], ["P", 0.625, 0.125, 0.3021], ["P", 0.875, 0.375, 0.3021], ["P", 0.625, 0.625, 0.3021], ["P", 0.875, 0.875, 0.3021], ["Ga", 0.0, 0.0, 0.2589], ["Ga", 0.25, 0.25, 0.2589], ["Ga", 0.0, 0.5, 0.2589], ["Ga", 0.25, 0.75, 0.2589], ["Ga", 0.5, 0.0, 0.2589], ["Ga", 0.75, 0.25, 0.2589], ["Ga", 0.5, 0.5, 0.2589], ["Ga", 0.75, 0.75, 0.2589], ["P", 0.125, 0.375, 0.2158], ["P", 0.375, 0.125, 0.2158], ["P", 0.125, 0.875, 0.2158], ["P", 0.375, 0.625, 0.2158], ["P", 0.625, 0.375, 0.2158], ["P", 0.875, 0.125, 0.2158], ["P", 0.625, 0.875, 0.2158], ["P", 0.875, 0.625, 0.2158], ["Ga", 0.0, 0.25, 0.1726], ["Ga", 0.25, 0.0, 0.1726], ["Ga", 0.0, 0.75, 0.1726], ["Ga", 0.25, 0.5, 0.1726], ["Ga", 0.5, 0.25, 0.1726], ["Ga", 0.75, 0.0, 0.1726], ["Ga", 0.5, 0.75, 0.1726], ["Ga", 0.75, 0.5, 0.1726], ["P", 0.125, 0.125, 0.1295], ["P", 0.375, 0.375, 0.1295], ["P", 0.125, 0.625, 0.1295], ["P", 0.375, 0.875, 0.1295], ["P", 0.625, 0.125, 0.1295], ["P", 0.875, 0.375, 0.1295], ["P", 0.625, 0.625, 0.1295], ["P", 0.875, 0.875, 0.1295], ["Ga", 0.0024, 0.9974, 0.0859], ["Ga", 0.2532, 0.2466, 0.0893], ["Ga", 0.0003, 0.5004, 0.0854], ["Ga", 0.2557, 0.746, 0.086], ["Ga", 0.5078, 0.999, 0.0859], ["Ga", 0.7529, 0.2478, 0.0862], ["Ga", 0.495, 0.5108, 0.0863], ["Ga", 0.7551, 0.7463, 0.0835], ["P", 0.1341, 0.3715, 0.0461], ["P", 0.3791, 0.128, 0.0463], ["P", 0.1312, 0.8696, 0.0445], ["P", 0.3827, 0.6391, 0.0382], ["P", 0.6274, 0.3835, 0.0498], ["P", 0.8845, 0.1263, 0.041], ["P", 0.6413, 0.8855, 0.0396], ["P", 0.885, 0.6232, 0.0376], ["Ga", 0.0416, 0.2244, 0.0034], ["Ga", 0.2612, 0.9964, 0.0056], ["Ga", 0.0147, 0.7567, 0.9947], ["Ga", 0.2612, 0.4872, 0.0027], ["Ga", 0.4864, 0.2775, 0.0089], ["Ga", 0.7924, 0.9856, 0.9941], ["Ga", 0.5045, 0.7968, 0.9914], ["Ga", 0.7491, 0.488, 0.0011], ["O", 0.329, 0.2385, 0.6392], ["O", 0.3069, 0.3148, 0.8205], ["O", 0.3899, 0.0059, 0.6424], ["Zr", 0.6392, 0.058, 0.6865], ["O", 0.0509, 0.3409, 0.7939], ["O", 0.4129, 0.7321, 0.5336], ["O", 0.8481, 0.2177, 0.594], ["O", 0.7266, 0.9471, 0.8334], ["Zr", 0.9959, 0.16, 0.8193], ["O", 0.5219, 0.1176, 0.7326], ["O", 0.8337, 0.2259, 0.8063], ["O", 0.4704, 0.1315, 0.8141], ["Ti", 0.1558, 0.3992, 0.8303], ["O", 0.3291, 0.4721, 0.8914], ["Zr", 0.8925, 0.291, 0.5245], ["O", 0.2859, 0.0071, 0.5565], ["O", 0.7398, 0.4296, 0.642], ["O", 0.1544, 0.5127, 0.9565], ["O", 0.5935, 0.5872, 0.8857], ["O", 0.3217, 0.1913, 0.9024], ["O", 0.9237, 0.4665, 0.7261], ["O", 0.0808, 0.9932, 0.7103], ["O", 0.4875, 0.7064, 0.618], ["O", 0.2362, 0.8129, 0.666], ["O", 0.0989, 0.7513, 0.9422], ["Zr", 0.4551, 0.2483, 0.8655], ["O", 0.8142, 0.3665, 0.966], ["Zr", 0.148, 0.1532, 0.9132], ["O", 0.6175, 0.815, 0.9434], ["O", 0.4103, 0.7216, 0.7137], ["O", 0.5244, 0.0378, 0.5493], ["Zr", 0.4126, 0.1423, 0.5906], ["O", 0.0296, 0.2773, 0.9478], ["O", 0.8131, 0.3756, 0.8832], ["O", 0.6376, 0.6011, 0.4564], ["O", 0.1902, 0.9633, 0.9099], ["O", 0.9458, 0.9096, 0.572], ["O", 0.9987, 0.0656, 0.8796], ["Zr", 0.34, 0.3776, 0.6841], ["Zr", 0.9475, 0.0647, 0.605], ["O", 0.7251, 0.903, 0.5249], ["Ti", 0.9156, 0.0534, 0.7205], ["O", 0.2978, 0.0092, 0.736], ["O", 0.7495, 0.0354, 0.741], ["Ti", 0.1483, 0.9656, 0.7634], ["O", 0.372, 0.8995, 0.973], ["O", 0.3987, 0.4016, 0.98], ["O", 0.7593, 0.056, 0.9411], ["Zr", 0.4073, 0.3768, 0.5303], ["O", 0.0265, 0.8087, 0.851], ["Ti", 0.7222, 0.5198, 0.5066], ["O", 0.478, 0.9168, 0.8826], ["O", 0.6347, 0.5736, 0.9673], ["Zr", 0.6934, 0.304, 0.6011], ["O", 0.9823, 0.6547, 0.7951], ["Ti", 0.1345, 0.6914, 0.8187], ["O", 0.5683, 0.5215, 0.5354], ["O", 0.2422, 0.7254, 0.8678], ["Zr", 0.8842, 0.8306, 0.5176], ["Zr", 0.0072, 0.8862, 0.9089], ["O", 0.7143, 0.3203, 0.7251], ["O", 0.8222, 0.649, 0.5155], ["Zr", 0.4235, 0.8233, 0.66], ["O", 0.9477, 0.2046, 0.7319], ["Zr", 0.7051, 0.2417, 0.9311], ["O", 0.6038, 0.163, 0.6348], ["Zr", 0.584, 0.7328, 0.7425], ["O", 0.5206, 0.939, 0.4746], ["Ti", 0.6478, 0.0418, 0.5085], ["O", 0.2554, 0.8862, 0.4794], ["O", 0.9171, 0.8849, 0.9723], ["Zr", 0.3454, 0.1772, 0.7664], ["Zr", 0.396, 0.9029, 0.5183], ["O", 0.884, 0.5885, 0.9369], ["Ti", 0.8524, 0.3403, 0.7573], ["O", 0.5469, 0.878, 0.7781], ["O", 0.9993, 0.3999, 0.4902], ["O", 0.1155, 0.6446, 0.4667], ["O", 0.5301, 0.2877, 0.567], ["O", 0.8425, 0.0453, 0.6652], ["Zr", 0.7313, 0.6759, 0.9181], ["O", 0.7082, 0.6065, 0.7124], ["O", 0.1834, 0.1034, 0.7978], ["Zr", 0.6171, 0.0354, 0.7876], ["O", 0.2459, 0.2306, 0.7134], ["O", 0.1849, 0.7934, 0.7741], ["Zr", 0.8505, 0.7909, 0.8246], ["O", 0.5096, 0.4374, 0.6751], ["O", 0.1532, 0.1069, 0.9791], ["O", 0.0875, 0.2841, 0.8696], ["O", 0.1039, 0.0878, 0.6325], ["O", 0.5876, 0.8799, 0.6882], ["O", 0.5935, 0.1984, 0.9753], ["Zr", 0.2, 0.6925, 0.7092], ["Ti", 0.409, 0.4723, 0.7935], ["Zr", 0.2374, 0.0802, 0.674], ["O", 0.787, 0.4759, 0.7899], ["O", 0.0127, 0.6949, 0.7131], ["O", 0.3669, 0.6688, 0.936], ["O", 0.3073, 0.2397, 0.5479], ["Ti", 0.6679, 0.4526, 0.6917], ["O", 0.086, 0.5268, 0.8719], ["Ti", 0.4653, 0.6205, 0.5694], ["O", 0.7735, 0.752, 0.7687], ["Zr", 0.7003, 0.4712, 0.8429], ["O", 0.7812, 0.4151, 0.5532], ["O", 0.7592, 0.3709, 0.4753], ["Zr", 0.4811, 0.512, 0.9302], ["Zr", 0.9605, 0.4314, 0.9178], ["O", 0.3482, 0.5051, 0.5702], ["O", 0.401, 0.3692, 0.7485], ["O", 0.6167, 0.1411, 0.8809], ["O", 0.2078, 0.1731, 0.4701], ["Zr", 0.334, 0.8462, 0.9089], ["O", 0.4009, 0.3887, 0.4635], ["O", 0.6246, 0.1303, 0.453], ["Zr", 0.1512, 0.0691, 0.5144], ["O", 0.5094, 0.5975, 0.781], ["O", 0.5311, 0.394, 0.827], ["O", 0.8475, 0.8394, 0.4517], ["Ti", 0.8896, 0.6216, 0.7418], ["O", 0.7877, 0.641, 0.854], ["O", 0.9771, 0.9935, 0.7826], ["Ti", 0.2183, 0.5873, 0.9085], ["O", 0.5616, 0.3529, 0.9088], ["O", 0.2386, 0.5473, 0.8029], ["O", 0.0097, 0.9648, 0.4884], ["O", 0.2373, 0.5252, 0.6888], ["O", 0.7681, 0.1517, 0.5173], ["O", 0.8189, 0.8389, 0.8949], ["Zr", 0.6561, 0.9603, 0.8945], ["O", 0.0258, 0.1615, 0.547]]}, "structure_after_r2scan": {"lattice_angstrom": [[10.9, 0.0, 0.0], [0.0, 10.9, 0.0], [0.0, 0.0, 31.571]], "sites_fractional": [["Ga", 0.9609, 0.9596, 0.4299], ["Ga", 0.2788, 0.2677, 0.4296], ["Ga", 0.0353, 0.5093, 0.4471], ["Ga", 0.2101, 0.764, 0.4452], ["Ga", 0.5254, 0.0167, 0.4271], ["Ga", 0.7248, 0.2526, 0.4316], ["Ga", 0.5003, 0.5059, 0.4283], ["Ga", 0.7398, 0.719, 0.4257], ["P", 0.1328, 0.3832, 0.3931], ["P", 0.3809, 0.124, 0.3873], ["P", 0.1173, 0.8737, 0.3887], ["P", 0.3634, 0.641, 0.3956], ["P", 0.6159, 0.3751, 0.3849], ["P", 0.8714, 0.1291, 0.3935], ["P", 0.6252, 0.8672, 0.3873], ["P", 0.8851, 0.6013, 0.3913], ["Ga", 0.0036, 0.2525, 0.3489], ["Ga", 0.2469, 0.9982, 0.3462], ["Ga", 0.9957, 0.7412, 0.3469], ["Ga", 0.2524, 0.5072, 0.348], ["Ga", 0.498, 0.2476, 0.3428], ["Ga", 0.7515, 0.0008, 0.3463], ["Ga", 0.4926, 0.7474, 0.3464], ["Ga", 0.7524, 0.4976, 0.3453], ["P", 0.125, 0.125, 0.3021], ["P", 0.375, 0.375, 0.3021], ["P", 0.125, 0.625, 0.3021], ["P", 0.375, 0.875, 0.3021], ["P", 0.625, 0.125, 0.3021], ["P", 0.875, 0.375, 0.3021], ["P", 0.625, 0.625, 0.3021], ["P", 0.875, 0.875, 0.3021], ["Ga", 0.0, 0.0, 0.2589], ["Ga", 0.25, 0.25, 0.2589], ["Ga", 0.0, 0.5, 0.2589], ["Ga", 0.25, 0.75, 0.2589], ["Ga", 0.5, 0.0, 0.2589], ["Ga", 0.75, 0.25, 0.2589], ["Ga", 0.5, 0.5, 0.2589], ["Ga", 0.75, 0.75, 0.2589], ["P", 0.125, 0.375, 0.2158], ["P", 0.375, 0.125, 0.2158], ["P", 0.125, 0.875, 0.2158], ["P", 0.375, 0.625, 0.2158], ["P", 0.625, 0.375, 0.2158], ["P", 0.875, 0.125, 0.2158], ["P", 0.625, 0.875, 0.2158], ["P", 0.875, 0.625, 0.2158], ["Ga", 0.0, 0.25, 0.1726], ["Ga", 0.25, 0.0, 0.1726], ["Ga", 0.0, 0.75, 0.1726], ["Ga", 0.25, 0.5, 0.1726], ["Ga", 0.5, 0.25, 0.1726], ["Ga", 0.75, 0.0, 0.1726], ["Ga", 0.5, 0.75, 0.1726], ["Ga", 0.75, 0.5, 0.1726], ["P", 0.125, 0.125, 0.1295], ["P", 0.375, 0.375, 0.1295], ["P", 0.125, 0.625, 0.1295], ["P", 0.375, 0.875, 0.1295], ["P", 0.625, 0.125, 0.1295], ["P", 0.875, 0.375, 0.1295], ["P", 0.625, 0.625, 0.1295], ["P", 0.875, 0.875, 0.1295], ["Ga", 0.9989, 0.9986, 0.0855], ["Ga", 0.2501, 0.2482, 0.0888], ["Ga", 0.9968, 0.5015, 0.0849], ["Ga", 0.2524, 0.748, 0.0853], ["Ga", 0.5048, 0.0003, 0.0859], ["Ga", 0.7516, 0.2477, 0.0859], ["Ga", 0.4933, 0.5115, 0.0858], ["Ga", 0.7522, 0.7467, 0.0829], ["P", 0.1259, 0.368, 0.0449], ["P", 0.3715, 0.1244, 0.0455], ["P", 0.1226, 0.8681, 0.0433], ["P", 0.3755, 0.6367, 0.0365], ["P", 0.6215, 0.3797, 0.0487], ["P", 0.8771, 0.1223, 0.0391], ["P", 0.6319, 0.8834, 0.0387], ["P", 0.8767, 0.6192, 0.0354], ["Ga", 0.035, 0.2192, 0.0014], ["Ga", 0.2515, 0.9942, 0.0037], ["Ga", 0.0044, 0.7561, 0.9929], ["Ga", 0.2485, 0.4854, 0.0008], ["Ga", 0.4747, 0.2773, 0.0091], ["Ga", 0.7784, 0.9816, 0.9919], ["Ga", 0.4906, 0.7949, 0.991], ["Ga", 0.739, 0.4807, 0.9979], ["O", 0.3138, 0.2334, 0.6385], ["O", 0.268, 0.3028, 0.8165], ["O", 0.3882, 0.0068, 0.6474], ["Zr", 0.5753, 0.051, 0.6829], ["O", 0.9953, 0.3225, 0.7925], ["O", 0.4116, 0.7053, 0.5089], ["O", 0.8631, 0.2371, 0.5958], ["O", 0.6906, 0.9304, 0.831], ["Zr", 0.9493, 0.1398, 0.8168], ["O", 0.4792, 0.124, 0.7283], ["O", 0.7743, 0.1673, 0.8015], ["O", 0.4537, 0.1362, 0.8095], ["Ti", 0.1144, 0.3807, 0.8259], ["O", 0.3143, 0.4555, 0.8887], ["Zr", 0.8941, 0.2957, 0.5251], ["O", 0.2814, 0.9976, 0.5603], ["O", 0.6915, 0.4292, 0.6329], ["O", 0.1419, 0.5043, 0.954], ["O", 0.5671, 0.5894, 0.8842], ["O", 0.2965, 0.182, 0.8971], ["O", 0.8886, 0.4682, 0.7245], ["O", 0.0549, 0.9926, 0.7085], ["O", 0.4381, 0.7504, 0.5918], ["O", 0.2126, 0.8247, 0.6617], ["O", 0.0834, 0.7476, 0.9397], ["Zr", 0.4299, 0.2457, 0.862], ["O", 0.7964, 0.355, 0.9626], ["Zr", 0.1253, 0.1418, 0.9096], ["O", 0.5982, 0.8067, 0.9425], ["O", 0.3818, 0.7145, 0.7036], ["O", 0.5198, 0.0153, 0.558], ["Zr", 0.3994, 0.1379, 0.5904], ["O", 0.0147, 0.2685, 0.9455], ["O", 0.7941, 0.3546, 0.8797], ["O", 0.6368, 0.5923, 0.4532], ["O", 0.1634, 0.9536, 0.9056], ["O", 0.9359, 0.9092, 0.5681], ["O", 0.9675, 0.0513, 0.8766], ["Zr", 0.3062, 0.375, 0.6829], ["Zr", 0.9432, 0.0668, 0.6007], ["O", 0.7234, 0.9146, 0.517], ["Ti", 0.8827, 0.0459, 0.7131], ["O", 0.2678, 0.0003, 0.7369], ["O", 0.711, 0.0311, 0.7288], ["Ti", 0.1139, 0.958, 0.7621], ["O", 0.354, 0.8904, 0.9705], ["O", 0.3859, 0.3982, 0.9787], ["O", 0.734, 0.0464, 0.9388], ["Zr", 0.394, 0.3616, 0.5255], ["O", 0.9981, 0.7939, 0.8477], ["Ti", 0.7198, 0.5147, 0.5046], ["O", 0.4481, 0.9015, 0.8817], ["O", 0.6198, 0.5606, 0.9643], ["Zr", 0.6875, 0.287, 0.5947], ["O", 0.9518, 0.6465, 0.7894], ["Ti", 0.1063, 0.6804, 0.8152], ["O", 0.5584, 0.509, 0.5299], ["O", 0.216, 0.71, 0.8639], ["Zr", 0.8828, 0.831, 0.5141], ["Zr", 0.9818, 0.8748, 0.906], ["O", 0.6841, 0.3227, 0.7167], ["O", 0.8127, 0.6503, 0.5109], ["Zr", 0.3979, 0.817, 0.6504], ["O", 0.9082, 0.1973, 0.7282], ["Zr", 0.6858, 0.2307, 0.9275], ["O", 0.5881, 0.1593, 0.6311], ["Zr", 0.5535, 0.7363, 0.7369], ["O", 0.4905, 0.9644, 0.4811], ["Ti", 0.6336, 0.0495, 0.5143], ["O", 0.2477, 0.885, 0.4868], ["O", 0.9008, 0.8794, 0.9692], ["Zr", 0.3129, 0.1705, 0.7654], ["Zr", 0.3954, 0.8844, 0.527], ["O", 0.863, 0.5762, 0.933], ["Ti", 0.8192, 0.3376, 0.7509], ["O", 0.5357, 0.889, 0.7682], ["O", 0.0002, 0.4061, 0.4918], ["O", 0.1071, 0.6494, 0.4665], ["O", 0.5148, 0.2755, 0.5628], ["O", 0.8479, 0.038, 0.6571], ["Zr", 0.7112, 0.6675, 0.9163], ["O", 0.6779, 0.6063, 0.7064], ["O", 0.1426, 0.0945, 0.7959], ["Zr", 0.6144, 0.048, 0.7858], ["O", 0.2148, 0.2224, 0.7115], ["O", 0.156, 0.7813, 0.77], ["Zr", 0.8208, 0.7763, 0.8222], ["O", 0.4696, 0.4472, 0.6728], ["O", 0.145, 0.1027, 0.9758], ["O", 0.0551, 0.2689, 0.8661], ["O", 0.1031, 0.0776, 0.6271], ["O", 0.5601, 0.8608, 0.6802], ["O", 0.5662, 0.2037, 0.9695], ["Zr", 0.1764, 0.6973, 0.7043], ["Ti", 0.374, 0.4732, 0.7897], ["Zr", 0.2168, 0.069, 0.6742], ["O", 0.7425, 0.4317, 0.7916], ["O", 0.9849, 0.7001, 0.7068], ["O", 0.3436, 0.6541, 0.9325], ["O", 0.2926, 0.2246, 0.5439], ["Ti", 0.6321, 0.4542, 0.6846], ["O", 0.0625, 0.5078, 0.869], ["Ti", 0.4452, 0.6172, 0.5536], ["O", 0.7467, 0.744, 0.7646], ["Zr", 0.6654, 0.4562, 0.8457], ["O", 0.7776, 0.4206, 0.5513], ["O", 0.7668, 0.3616, 0.4745], ["Zr", 0.4625, 0.5048, 0.9289], ["Zr", 0.9366, 0.4156, 0.9151], ["O", 0.3281, 0.5033, 0.5577], ["O", 0.3667, 0.3652, 0.7458], ["O", 0.5848, 0.1295, 0.8796], ["O", 0.2002, 0.1645, 0.466], ["Zr", 0.3041, 0.832, 0.9081], ["O", 0.3966, 0.3784, 0.46], ["O", 0.6322, 0.1266, 0.456], ["Zr", 0.1568, 0.0624, 0.5128], ["O", 0.4634, 0.6011, 0.774], ["O", 0.4928, 0.3976, 0.8235], ["O", 0.8511, 0.8351, 0.4482], ["Ti", 0.8628, 0.63, 0.7356], ["O", 0.7628, 0.624, 0.8508], ["O", 0.9414, 0.9769, 0.7795], ["Ti", 0.2004, 0.5681, 0.9042], ["O", 0.5529, 0.3544, 0.8998], ["O", 0.1995, 0.5336, 0.7992], ["O", 0.0088, 0.9614, 0.4865], ["O", 0.2041, 0.5275, 0.6853], ["O", 0.734, 0.1705, 0.5334], ["O", 0.7934, 0.8281, 0.8916], ["Zr", 0.6248, 0.9492, 0.8925], ["O", 0.0164, 0.1537, 0.5411]]}, "definitions": "The barrier for holes is the channel's valence edge less the insulator's, and that for electrons is the insulator's conduction edge less the channel's. By our own rule, the glass's valence edge passes over one filled level for every 20 anions, which in oxides usually puts it 0.2 to 0.7 eV under the highest, and with nitrogen can put it further. Its conduction edge passes over up to as many empty levels that are spread over fewer than ten atoms.", "run_times": ["r²SCAN and HSE06 on the channel's crystal in our DFT code (8 atoms): 15 s on 16 vCPUs (AMD EPYC).", "melt, quench and vibrations of the glass with PET-MAD, 6 runs (99 atoms): 1,515 to 1,631 s each on 4 vCPUs (AMD EPYC).", "r²SCAN relaxation of the glass in our DFT code, 6 runs (99 atoms): 95 to 451 s each on 16 vCPUs (AMD EPYC, Intel Xeon).", "levels of the glass in our DFT code, once with HSE06 and twice with dielectric-dependent PBE0, 6 runs (99 atoms): 178 to 382 s each on 16 vCPUs (AMD EPYC, Intel Xeon).", "melt and quench of the insulator on the channel with PET-MAD, 10 runs (220 atoms): 742 to 2,290 s each on 16 vCPUs (AMD EPYC, Intel Xeon).", "r²SCAN relaxation of the stack in our DFT code, 10 runs (220 atoms): 167 to 318 s each on 16 vCPUs (AMD EPYC, Intel Xeon)."]}